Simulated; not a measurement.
{"formula": "Ag2GaAl3", "space_group": "P2_1/m", "property": "optical response and colour of a metal", "method": {"name": "r²SCAN", "program": "dft", "known_error": "In our tests on 21 metals, its reflectance near 633 nm missed the measured one by 4 percentage points in the median, but by 19 to 28 in copper, TiN and AuAl₂, and in an earlier test by 38 in VN."}, "notes": ["The spectrum is that of independent particles, without local fields or spin–orbit coupling. The free electrons' damping isn't calculated, but taken as 0.1 eV. The transitions between bands are smeared by 0.1 eV, and their lifetimes, which would smooth peaks and dips, are left out.", "A reflectance is a flat surface's at normal incidence, and the colour is that of its mirror reflection in daylight. They and ε are means over polarisations. The film is free-standing and has that mean ε, and the sunlight is AM1.5G. The sphere is far smaller than the wavelength, and a value for a range is a mean over photon energy.", "r²SCAN puts the filled d bands of Ag too high, so any transitions from them begin too low, in a true metal by some tenths of an eV.", "The lowest plasmon is taken as the first energy at which ε₁ rises through zero with an ε₂ under 2, or under 5 if that zero is sharp. The strongest peak of energy loss can lie far higher. Over 8 eV ε₁ often grazes zero, so the plasmon can be many eV wide, and another zero could have counted. Its energy hasn't been tested against measurement."], "values": {"unscreened_plasma_energy_of_free_electrons_eV": 5.65, "least_unscreened_plasma_energy_over_polarisations_eV": 4.54, "polarisation_of_plasmon_and_onset": "in the direction in which the crystal conducts best", "lowest_plasmon_eV": 12.88, "interband_onset_eV": null, "reflectance_percent": {"450 nm": 72, "550 nm": 73, "633 nm": 71, "650 nm": 71}, "permittivity_at_633_nm": {"ε1": -15, "ε2": 36}, "interband_ε2": {"0.5 eV": 70, "0.75 eV": 51, "1 eV": 50, "1.25 eV": 57, "1.5 eV": 48, "2 eV": 35, "3 eV": 15, "5 eV": 2.9}, "plasmonic_quality_−ε1/ε2_at_633_nm": 0.42, "colour_CIELAB": {"L*": 88, "a*": -1, "b*": 0, "C*": 1}, "sunlight_absorbed_by_an_opaque_piece_percent": 27, "daylight_through_a_10_nm_film_percent": 11, "width_of_hyperbolic_range_eV": 0.0, "absorption_of_a_small_sphere_in_water_um2_per_um3": {"400 to 700 nm": 8.4, "700 to 1350 nm": 2.8}, "mean_interband_ε2_from_800_to_2500_nm": 54}, "structure": {"cell": {"a": 6.416, "b": 4.144, "c": 8.145, "beta": 90.94}, "sites": [["Ag", "2e", 0.0408, 0.25, 0.1184], ["Ag", "2e", 0.7522, 0.25, 0.3711], ["Ga", "2e", 0.5996, 0.25, 0.67], ["Al", "2e", 0.1633, 0.25, 0.4312], ["Al", "2e", 0.2378, 0.25, 0.8379], ["Al", "2e", 0.4547, 0.25, 0.1263]], "relaxed_in": "r²SCAN", "starting_structure": "a calculated one from the Alexandria database"}, "ground_state": {"method": "r²SCAN", "program": "dft", "energy_above_hull_meV_per_atom": 96, "magnetic_order": "none"}, "notes_on_the_results": {"notes": ["The free electrons' plasma energy is 5.65 eV (6.8 along b, 5.3 at 19° from a and 4.5 at 20° from c). The plasmon is given for light polarised in the direction in which the crystal conducts best. With the transitions between bands, the lowest plasmon lies at 12.88 eV, where that polarisation's ε₁ rises through zero and ε₂, with the free electrons' part, is 0.82.", "For light polarised in the direction in which the crystal conducts best, the ε₂ of the transitions between bands is already over 1 at 0.3 eV, the lowest energy that is looked at, so no onset is given. A clear window, in which it stays under 1 just above the plasmon, is looked for only where the plasmon lies under 5 eV.", "At 633 nm, depending on the polarisation, the reflectance runs from 67 to 75%, a contrast of 8 points.", "The absorption of a small sphere of it in water has no strong, clear peak between 0.5 and 5 eV, but rises to 115 μm² per μm³ by 5 eV. The sphere's plasmon needs ε₁ near −3.5 and a small ε₂.", "From 0.70 eV to 1.35 eV, ε₁ is negative for one polarisation and positive for another. But to count as hyperbolic it has to be larger in size than ε₂ in both, and no such range is 0.05 eV wide. Within that stretch it comes nearest at 1.08 eV, where ε is −15 + 49i along b and 12 + 62i at 6° from c."]}, "run_times": {"this_property": ["r²SCAN single point with independent-particle optics (12 atoms, 280 k-points, 140-point k-mesh for the optics, 126 bands, k·p interpolation between the k-points): 54 s on 16 vCPUs (Intel Xeon)."]}}